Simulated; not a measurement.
{"formula": "Tl3La2BiS6", "space_group": "C2/m", "property": "effective masses", "method": {"name": "r²SCAN+rVV10 without spin–orbit coupling or phonons, as the bare bands' conductivity masses, averaged over each edge's carriers at 300 K", "program": "The DFT code and BoltzTraP2 26.3.1", "known_error": "Without spin–orbit coupling, masses in compounds of Tl, Pb, Bi, Po or At can be far off, and in our tests on two lead chalcogenides were about four times the measured ones or more."}, "notes": ["A carrier's mass is the harmonic mean over directions.", "The distance to the next band is the least at one k-point, among the states within 0.1 eV of the edge.", "Spin–orbit coupling on its heavy atoms can change the masses markedly.", "Coordinates of k are in the reciprocal axes of the conventional cell.", "The remaining notes are on the crystal's structure and ground state.", "Without spin–orbit coupling, the gap in r²SCAN+rVV10 of a compound of Pb, Bi or Po can be far wider than the real one, as it is in PbTe and Bi₂Te₃.", "With spin–orbit coupling a gap in r²SCAN+rVV10 is usually too narrow, so it needn't be nearer the real one than the gap without."], "values": {"electron_mass_mₑ": 0.3, "electron_masses_by_direction_mₑ": {"along [10−1]": 0.16, "at 4° from [101]": 0.46, "along b": 0.62}, "electron_density_of_states_mass_mₑ": 0.34, "effective_density_of_conduction_states_at_300_K_per_cm3": 5.1e+18, "conduction_bottom_at": "zone-boundary point k = (0, 1, 0)", "distance_to_the_next_conduction_band_eV": 0.71, "hole_mass_mₑ": 0.58, "hole_masses_by_direction_mₑ": {"at 8° from the normal to the ab plane": 0.46, "at 8° from a": 0.65, "along b": 0.7}, "hole_density_of_states_mass_mₑ": 0.58, "effective_density_of_valence_states_at_300_K_per_cm3": 1.1e+19, "valence_top_at": "zone-boundary point k = (0, 0, 0.5)", "distance_to_the_next_valence_band_eV": 0.78}, "structure": {"cell": {"a": 7.276, "b": 12.6, "c": 7.751, "beta": 108.23}, "sites": [["Tl", "2a", 0, 0, 0], ["Tl", "4g", 0, 0.3322, 0], ["La", "4h", 0, 0.1666, 0.5], ["Bi", "2d", 0, 0.5, 0.5], ["S", "4i", 0.2421, 0, 0.7118], ["S", "8j", 0.2338, 0.3358, 0.7087]], "relaxed_in": "r²SCAN+rVV10", "starting_structure": "a calculated one from the Alexandria database"}, "ground_state": {"method": "r²SCAN+rVV10", "program": "dft", "energy_above_hull_meV_per_atom": 12, "magnetic_order": "none"}, "run_times": {"this_property": ["r²SCAN+rVV10 single point with band energies, 6 runs (12 atoms, 30 k-points): from 14 s (bands at 55 k-points) to 53 s (bands at 320 k-points) on 16 vCPUs (Intel Xeon), summing to 3.4 min.", "BoltzTraP2, band interpolation and Boltzmann transport (12 atoms, 2 bands, 707 irreducible k-points): 25 s on 4 vCPUs (AMD EPYC).", "Together these used 57 vCPU-minutes."]}}